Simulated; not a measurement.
{"formula": "Ru2TaSi", "space_group": "I4/mmm", "property": "Bader charges", "method": {"name": "r²SCAN, with Bader's analysis of the density", "program": "our DFT code", "known_error": "In our tests on over 100 crystals, our DFT code's and VASP's mean charges of an element differed by 0.01 e in the median, and by about 0.3 e at most, in perchlorates, where our DFT code's match a calculation with all the electrons."}, "notes": ["A Bader charge is not an oxidation state: in a salt it's usually smaller, and in an alloy it also counts how the atoms share the space.", "Our own script averages the atoms' charges, and gives any maximum of the density on a bond between two like atoms of a non-metal or metalloid to those atoms.", "Electrons between the atoms, as in an electride, count as an atom's unless the density has a maximum there.", "The values leave out spin–orbit coupling."], "structure": {"cell": {"a": 4.126, "c": 6.664}, "sites": [["Ru", "4d", 0, 0.5, 0.25], ["Ta", "2a", 0, 0, 0], ["Si", "2b", 0, 0, 0.5]], "relaxed_in": "r²SCAN", "starting_structure": "a calculated one from the Materials Project"}, "values": {"mean_charges_e": {"Ru": -0.8, "Ta": 1.45, "Si": 0.15}, "mean_basin_volumes_Å3": {"Ru": 16.1, "Ta": 12.1, "Si": 12.6}}, "ground_state": {"method": "r²SCAN", "program": "our DFT code", "energy_above_hull_meV_per_atom": 42, "magnetic_order": "none"}, "notes_on_the_results": {"notes": ["The remaining notes are on the crystal's structure and ground state.", "The crystal's relaxation began in space group Fm-3m with 4 atoms in the primitive cell, and didn't keep that symmetry."]}, "run_times": {"this_property": ["Our DFT code, r²SCAN single point with Bader charges (4 atoms, 3,888 k-points): 13 s on 4 vCPUs (Intel Xeon)."]}}